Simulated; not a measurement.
{"formula": "Ba2SrMoO6", "space_group": "I4/m", "property": "spin–orbit splittings at the band edges", "method": {"name": "r²SCAN with spin–orbit coupling", "program": "dft", "known_error": "In our tests on 11 semiconductors with no atom heavier than tellurium, r²SCAN's split-off energies were typically 5% under the measured ones (in Carrier and Wei, arXiv:cond-mat/0403409), while its gaps are usually too narrow, and its spin splittings have had only one test against measurement (Sakano et al., arXiv:1205.3005)."}, "notes": ["The bands, and so the gap, were made self-consistent with spin–orbit coupling, with no atom moved.", "The crystal has an inversion, which with time reversal keeps every level twofold, so no band's spins are split.", "Coordinates of k are in the reciprocal axes of the conventional cell.", "The remaining notes are on the crystal's structure and ground state.", "The gap in r²SCAN is typically 20 to 30% too narrow, by our tests."], "structure": {"cell": {"a": 6.016, "c": 8.695}, "sites": [["Ba", "4d", 0, 0.5, 0.25], ["Sr", "2a", 0, 0, 0], ["Mo", "2b", 0, 0, 0.5], ["O", "4e", 0, 0, 0.2779], ["O", "8h", 0.2266, 0.3344, 0]], "relaxed_in": "r²SCAN", "starting_structure": "a calculated one from the Open Quantum Materials Database"}, "values": {"r²SCAN_gap_without_the_coupling_eV": 2.64, "r²SCAN_gap_with_the_coupling_eV": 2.64, "valence_top_at": "near k = (0.25, 0, 1)", "conduction_bottom_at": "zone-boundary point k = (0.5, 0.5, 0)", "valence_spin_splitting_meV": 0, "valence_spin_splitting_coefficient_α_eV_Å": 0, "conduction_spin_splitting_meV": 0, "conduction_spin_splitting_coefficient_α_eV_Å": 0}, "ground_state": {"method": "r²SCAN", "program": "dft", "energy_above_hull_meV_per_atom": 0, "magnetic_order": "none"}, "notes_on_the_results": {"notes": ["Without the coupling, neither edge is a threefold level that lies clear of the other bands, so no split-off energy is given."]}, "run_times": {"this_property": ["r²SCAN+SOC single point with band energies (10 atoms, 4×4×4 k-mesh, with a search for the band edges over many further k-points): 7 s on 16 vCPUs (AMD EPYC)."]}}